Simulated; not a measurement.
{"material": "amorphous SiO₂/largely crystalline HfO₂ with an oxide layer of 75% Sc and 25% P", "family": "dipole layers between amorphous silica and largely crystalline hafnia", "design": {"dopant": "P", "codopant": "Sc", "share": 75}, "added_cations_1e14_per_cm2": {"P": 1.81, "Sc": 5.44}, "method": "Learned potentials made this structure. NEP89 quenched the two films, and PET-MAD relaxed them, and then, with every mass set to 25 u, melted the middle of the stack at 5000 K, held it at 3200 K for 4.5 ps, cooled it to 1400 K in 9 ps and then to 100 K, and relaxed it. r²SCAN at 500 eV (PAW, Γ point, dipole correction) then relaxed it for up to 12 steps, towards 0.12 eV/Å. Atoms tagged 0 stayed where the potentials put them, and those tagged 2 moved as one body. The undoped stacks' and crystalline oxides' values were calculated beforehand in the DFT code, with the same PAW files. A threshold shift is the vacuum step of a blank, which is the same stack with a layer of HfO₂, less this stack's. In trials with P alone, no chain of bonds joined the silica to the hafnia in 3 of 16 cells. The shift of such a cell is that of two separate faces with the oxide between them, and not of a bonded gate stack.", "check_against_measurements": "This method missed its check: for six elements, differences between mean shifts were 0.32 V off, where 0.25 was allowed and predicting no change gives 0.44. That supports a large change's direction, and not its size. The other quantities are unchecked. No measured shift was compared for P. Measured with Sc alone, in other stacks: −0.05 V for a whole film of its oxide, with fixed charge taken out (Adachi et al., ECS Transactions 11(4), 157, 2007).", "limits": "There is no silicon channel, gate metal or fixed charge, and the layer was put at the interface by hand. The potentials have no explicit long-range electrostatics. PET-MAD's energies favour large dipoles more than r²SCAN's do, so it probably exaggerates differences between layers. The slab's free faces can set its gap. The melt's height is fixed by an assumed volume for each oxide, which the added thickness mostly repeats.", "note": "This is one small glass. Its step scatters from glass to glass by 0.6 to 1.2 V, depending on the layer, so only the mean of many is a prediction. A state's shares are as the DFT code divides it among the atoms, and another division would give other shares.", "zero_of_the_shifts": "The blank only adds HfO₂ to HfO₂, which should shift nothing, yet its vacuum step lies 0.26 ± 0.05 V from that of the stack with no layer, for an unknown cause. So the zero of these shifts is unsure by about that much, and those from the blank were mostly more negative than the measured ones. This layer's mean shift is negative from the blank and positive from the stack with no layer, so the calculation doesn't show which way it moves a threshold.", "threshold_shift_of_all_cells_V": {"mean": -0.219, "standard_error": 0.077, "cells": 128, "mean_from_the_stack_with_no_layer": 0.046}, "r2SCAN": {"vacuum_step_hafnia_less_silica_eV": -1.065, "slab_gap_eV": 4.369, "highest_filled_state_shares": {"O": 0.93, "Si": 0.0, "Hf": 0.05, "Sc": 0.01, "P": 0.0}, "lowest_empty_state_shares": {"O": 0.34, "Si": 0.0, "Hf": 0.36, "Sc": 0.29, "P": 0.0}, "threshold_shift_V": 0.099, "largest_force_left_eV_per_angstrom": 0.045, "dopants": {"P": {"effective_coordination_number": 3.96, "oxygen_bond_angstrom": 1.532, "share_of_its_oxygens_on_Si": 0.5, "share_of_its_oxygens_on_Hf": 0.25}, "Sc": {"effective_coordination_number": 4.85, "oxygen_bond_angstrom": 2.067, "share_of_its_oxygens_on_Si": 0.23, "share_of_its_oxygens_on_Hf": 0.77}}, "Si_O_Si_bridges": 41, "oxygens_on_one_Si": 14, "O_O_bonds": 0}, "HSE06_on_that_structure": {"vacuum_step_hafnia_less_silica_eV": -1.141, "slab_gap_eV": 5.47}, "structure_from_the_learned_potentials": {"cell_angstrom": [10.5, 10.5, 29.0], "elements": "O Si Si Si O O O Si O O O O O O O Si O O Si Si O O Si O O Si O O Si O Si O Si O Si O O O Si O O O O O Si Si O O O Si O O O O Si O O Si O O O O O Si O Si O Si Si Si O O O O Hf O O O Hf Hf O Hf O Hf Hf O O Hf O O O O Hf O O O O Hf Hf O O O Hf O O Hf O O O O Hf O Hf Hf O O Hf Hf Hf O O O O O O O O O Hf O O Hf Hf Hf Hf O O O O Hf O O O O O O O O O Sc O Sc Sc O O P P Sc Sc Sc O O O O O O", "tags": "0001010110010101001110110111000101111000000100001001010101111010110001011212121111122222121211121222222211212221121212112122121111212212112221111111111111111111111111", "positions_angstrom": [[7.743, 0.365, 5.505], [9.655, 6.299, 8.124], [7.18, 1.645, 6.38], [8.53, 7.026, 10.913], [1.966, 5.513, 5.707], [2.722, 3.933, 9.678], [10.245, 7.582, 7.339], [2.209, 9.277, 10.292], [0.864, 10.197, 10.666], [6.762, 8.245, 5.311], [7.498, 1.3, 7.958], [0.711, 2.278, 14.459], [8.402, 5.485, 7.473], [7.007, 2.508, 10.771], [0.429, 5.288, 8.046], [1.205, 3.623, 13.703], [3.124, 0.401, 6.732], [3.268, 7.054, 7.47], [2.043, 8.216, 12.943], [2.778, 3.121, 11.094], [6.995, 6.924, 10.479], [9.973, 4.476, 5.754], [5.566, 6.352, 10.97], [4.974, 7.507, 11.949], [5.882, 6.712, 7.298], [5.788, 3.158, 11.706], [8.401, 0.784, 12.319], [7.416, 10.419, 10.049], [1.796, 0.036, 7.602], [5.55, 1.588, 6.181], [4.544, 6.226, 8.056], [1.85, 8.032, 11.305], [3.195, 3.532, 8.148], [9.409, 6.785, 9.608], [7.999, 3.735, 15.245], [10.344, 4.147, 12.863], [6.812, 4.471, 16.076], [1.057, 1.199, 8.496], [6.973, 10.341, 8.507], [4.412, 6.795, 5.171], [4.245, 4.676, 7.674], [9.366, 8.758, 5.319], [4.045, 2.17, 8.257], [5.731, 4.825, 11.57], [7.913, 9.271, 5.9], [8.308, 4.665, 6.076], [7.144, 5.593, 5.272], [2.264, 9.379, 8.647], [4.32, 2.629, 11.22], [2.872, 6.86, 5.892], [5.365, 10.351, 8.149], [4.631, 6.361, 9.651], [7.734, 9.245, 7.548], [3.741, 9.648, 10.746], [6.051, 6.814, 5.686], [1.575, 2.052, 10.948], [7.751, 3.126, 6.05], [8.06, 1.256, 10.792], [1.577, 4.68, 14.856], [0.729, 3.974, 20.137], [9.692, 6.238, 14.142], [1.903, 3.441, 7.136], [8.763, 5.672, 11.826], [0.908, 4.65, 6.613], [2.247, 6.824, 13.662], [4.553, 9.105, 12.09], [0.64, 10.018, 6.63], [0.274, 8.526, 6.139], [4.538, 0.976, 7.299], [0.581, 1.186, 10.04], [1.712, 7.989, 5.501], [9.526, 1.605, 10.156], [2.685, 7.912, 16.403], [2.176, 5.758, 22.007], [9.998, 1.882, 16.112], [10.149, 2.262, 21.801], [1.07, 9.268, 18.176], [2.177, 9.258, 22.01], [4.872, 2.188, 19.649], [4.919, 5.884, 19.659], [2.646, 0.311, 16.59], [9.601, 5.696, 19.826], [3.736, 7.802, 19.098], [3.642, 9.257, 23.408], [6.307, 0.514, 22.306], [7.422, 2.265, 22.008], [4.894, 5.763, 21.824], [6.307, 7.512, 22.306], [5.77, 5.886, 17.806], [4.937, 0.511, 23.78], [0.188, 5.654, 18.132], [7.752, 4.014, 23.824], [9.94, 9.155, 19.646], [8.773, 0.407, 19.975], [0.763, 2.355, 17.744], [7.419, 9.263, 22.011], [2.997, 5.45, 19.364], [3.642, 2.256, 23.408], [8.899, 2.262, 23.388], [10.191, 7.512, 23.755], [7.751, 0.515, 23.823], [10.148, 5.761, 21.801], [3.641, 5.757, 23.406], [4.894, 9.262, 21.825], [0.902, 7.519, 20.104], [1.949, 0.718, 18.48], [2.494, 7.506, 23.824], [8.737, 1.832, 17.769], [2.494, 4.007, 23.824], [4.938, 7.508, 23.781], [1.062, 0.507, 22.289], [5.626, 4.016, 20.072], [2.0, 7.267, 18.311], [1.062, 4.007, 22.286], [6.12, 0.538, 20.196], [2.494, 0.506, 23.829], [7.455, 0.497, 18.482], [8.899, 5.761, 23.388], [1.793, 4.127, 18.463], [6.057, 2.529, 13.166], [10.192, 4.009, 23.757], [8.616, 4.021, 19.748], [10.19, 0.512, 23.756], [4.938, 4.011, 23.782], [6.044, 7.485, 20.228], [4.895, 2.264, 21.825], [0.835, 0.558, 20.126], [5.679, 0.318, 15.315], [5.03, 9.182, 19.694], [8.826, 7.506, 19.722], [2.177, 2.256, 22.01], [8.716, 8.643, 16.08], [1.062, 7.508, 22.286], [8.898, 9.261, 23.388], [6.75, 0.725, 13.782], [7.421, 5.762, 22.009], [3.732, 0.232, 19.237], [8.612, 9.418, 17.874], [7.752, 7.512, 23.823], [6.307, 4.013, 22.307], [10.147, 9.262, 21.801], [3.105, 2.618, 18.793], [8.156, 9.555, 14.368], [3.388, 9.119, 13.234], [9.43, 4.046, 15.963], [8.976, 8.3, 11.726], [2.383, 3.722, 12.568], [8.007, 4.434, 13.751], [2.222, 5.542, 16.982], [3.136, 6.256, 15.285], [10.128, 10.424, 15.903], [0.186, 5.685, 15.987], [4.693, 0.333, 16.894], [5.787, 1.765, 17.932], [5.165, 6.194, 15.394], [9.25, 5.18, 13.176], [6.292, 5.939, 16.374], [1.392, 9.34, 15.849], [9.544, 9.658, 12.91], [9.689, 2.352, 19.707], [7.453, 6.94, 16.227], [0.866, 9.095, 13.688], [8.068, 2.126, 15.094], [5.759, 10.063, 12.495], [5.922, 9.58, 17.949], [10.431, 7.715, 16.184]]}, "structure_after_r2SCAN": {"cell_angstrom": [10.5, 10.5, 29.0], "elements": "O Si Si Si O O O Si O O O O O O O Si O O Si Si O O Si O O Si O O Si O Si O Si O Si O O O Si O O O O O Si Si O O O Si O O O O Si O O Si O O O O O Si O Si O Si Si Si O O O O Hf O O O Hf Hf O Hf O Hf Hf O O Hf O O O O Hf O O O O Hf Hf O O O Hf O O Hf O O O O Hf O Hf Hf O O Hf Hf Hf O O O O O O O O O Hf O O Hf Hf Hf Hf O O O O Hf O O O O O O O O O Sc O Sc Sc O O P P Sc Sc Sc O O O O O O", "tags": "0001010110010101001110110111000101111000000100001001010101111010110001011212121111122222121211121222222211212221121212112122121111212212112221111111111111111111111111", "positions_angstrom": [[7.743, 0.365, 5.505], [9.655, 6.299, 8.124], [7.18, 1.645, 6.38], [8.528, 6.953, 10.916], [1.966, 5.513, 5.707], [2.715, 3.91, 9.682], [10.245, 7.582, 7.339], [2.179, 9.243, 10.282], [0.833, 10.163, 10.65], [6.762, 8.245, 5.311], [7.498, 1.3, 7.958], [0.69, 2.147, 14.417], [8.402, 5.485, 7.473], [7.011, 2.492, 10.772], [0.429, 5.288, 8.046], [1.204, 3.49, 13.67], [3.124, 0.401, 6.732], [3.268, 7.054, 7.47], [1.995, 8.127, 12.902], [2.788, 3.063, 11.08], [6.987, 6.839, 10.522], [9.973, 4.476, 5.754], [5.541, 6.292, 10.98], [4.938, 7.44, 11.956], [5.882, 6.712, 7.298], [5.765, 3.099, 11.695], [8.379, 0.747, 12.314], [7.42, 10.406, 10.044], [1.796, 0.036, 7.602], [5.55, 1.588, 6.181], [4.544, 6.226, 8.056], [1.81, 7.977, 11.261], [3.195, 3.532, 8.148], [9.392, 6.824, 9.587], [7.946, 3.623, 15.13], [10.368, 4.0, 12.782], [6.743, 4.36, 15.93], [1.057, 1.199, 8.496], [6.973, 10.341, 8.507], [4.412, 6.795, 5.171], [4.245, 4.676, 7.674], [9.366, 8.758, 5.319], [4.045, 2.17, 8.257], [5.675, 4.764, 11.576], [7.913, 9.271, 5.9], [8.308, 4.665, 6.076], [7.144, 5.593, 5.272], [2.264, 9.379, 8.647], [4.323, 2.552, 11.159], [2.872, 6.86, 5.892], [5.365, 10.351, 8.149], [4.63, 6.348, 9.646], [7.734, 9.245, 7.548], [3.708, 9.594, 10.744], [6.051, 6.814, 5.686], [1.577, 2.006, 10.939], [7.751, 3.126, 6.05], [8.057, 1.239, 10.795], [1.526, 4.564, 14.82], [0.63, 3.837, 20.063], [9.679, 6.086, 14.061], [1.903, 3.441, 7.136], [8.841, 5.545, 11.715], [0.908, 4.65, 6.613], [2.178, 6.725, 13.603], [4.507, 9.032, 12.08], [0.64, 10.018, 6.63], [0.274, 8.526, 6.139], [4.538, 0.976, 7.299], [0.568, 1.159, 10.036], [1.712, 7.989, 5.501], [9.519, 1.594, 10.156], [2.593, 7.789, 16.339], [2.045, 5.598, 21.94], [9.925, 1.765, 16.059], [10.018, 2.102, 21.733], [0.971, 9.121, 18.11], [2.046, 9.098, 21.943], [4.766, 2.028, 19.583], [4.835, 5.716, 19.586], [2.55, 0.182, 16.544], [9.528, 5.561, 19.745], [3.655, 7.643, 19.01], [3.511, 9.097, 23.34], [6.176, 0.354, 22.238], [7.291, 2.105, 21.941], [4.763, 5.603, 21.756], [6.176, 7.352, 22.239], [5.7, 5.716, 17.72], [4.806, 0.351, 23.713], [0.12, 5.516, 18.047], [7.621, 3.854, 23.757], [9.836, 9.013, 19.574], [8.658, 0.264, 19.914], [0.666, 2.227, 17.688], [7.288, 9.103, 21.944], [2.913, 5.288, 19.331], [3.511, 2.096, 23.34], [8.768, 2.102, 23.321], [10.06, 7.352, 23.688], [7.62, 0.355, 23.756], [10.016, 5.601, 21.733], [3.51, 5.597, 23.338], [4.763, 9.102, 21.757], [0.794, 7.36, 20.033], [1.854, 0.582, 18.43], [2.363, 7.346, 23.757], [8.645, 1.686, 17.695], [2.363, 3.847, 23.756], [4.806, 7.348, 23.714], [0.931, 0.347, 22.221], [5.532, 3.853, 20.007], [1.912, 7.132, 18.25], [0.931, 3.847, 22.218], [6.012, 0.377, 20.131], [2.363, 0.347, 23.761], [7.358, 0.356, 18.417], [8.768, 5.601, 23.321], [1.716, 3.993, 18.401], [6.001, 2.452, 13.151], [10.061, 3.849, 23.689], [8.531, 3.893, 19.657], [10.058, 0.352, 23.689], [4.806, 3.851, 23.715], [5.937, 7.323, 20.162], [4.764, 2.104, 21.758], [0.722, 0.399, 20.058], [5.644, 0.205, 15.29], [4.936, 9.02, 19.626], [8.732, 7.361, 19.641], [2.046, 2.096, 21.943], [8.622, 8.522, 16.014], [0.93, 7.348, 22.219], [8.767, 9.101, 23.321], [6.702, 0.633, 13.758], [7.29, 5.602, 21.942], [3.628, 0.072, 19.176], [8.529, 9.291, 17.802], [7.621, 7.352, 23.755], [6.176, 3.853, 22.239], [10.016, 9.102, 21.733], [2.999, 2.46, 18.742], [8.085, 9.469, 14.315], [3.334, 9.031, 13.215], [9.363, 3.933, 15.876], [8.955, 8.201, 11.776], [2.423, 3.617, 12.581], [8.014, 4.282, 13.619], [2.186, 5.418, 16.942], [3.062, 6.143, 15.234], [10.046, 10.314, 15.828], [0.118, 5.569, 15.923], [4.593, 0.172, 16.831], [5.682, 1.612, 17.877], [5.095, 6.112, 15.324], [9.271, 5.033, 13.079], [6.222, 5.814, 16.29], [1.303, 9.215, 15.799], [9.512, 9.613, 12.904], [9.59, 2.221, 19.637], [7.386, 6.814, 16.163], [0.818, 9.003, 13.646], [8.012, 2.01, 15.023], [5.714, 9.993, 12.464], [5.833, 9.424, 17.889], [10.328, 7.596, 16.108]]}, "run_times": ["melt and quench of 2 cells with the learned potential PET-MAD, 64 runs (166 atoms): 2,189 to 5,757 s each on 4 vCPUs (AMD EPYC, Intel Xeon).", "r²SCAN relaxation, 128 runs (166 atoms): 149 to 872 s each on 16 vCPUs (AMD EPYC, Intel Xeon).", "HSE06 single point, 4 runs (166 atoms): 520 to 951 s each on 16 vCPUs (AMD EPYC, Intel Xeon)."]}